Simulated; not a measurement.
{"formula": "Ag5Au4Al", "space_group": "P-1", "property": "Bader charges", "method": {"name": "r²SCAN, with Bader's analysis of the density", "program": "our DFT code", "known_error": "In our tests on over 100 crystals, our DFT code's and VASP's mean charges of an element differed by 0.01 e in the median, and by about 0.3 e at most, in perchlorates, where our DFT code's match a calculation with all the electrons."}, "notes": ["Sites are numbered by element in the order of the structure's list, and are given only where an element's atoms differ by 0.05 e or more.", "A Bader charge is not an oxidation state: in a salt it's usually smaller, and in an alloy it also counts how the atoms share the space.", "Our own script averages the atoms' charges, and gives any maximum of the density on a bond between two like atoms of a non-metal or metalloid to those atoms.", "Electrons between the atoms, as in an electride, count as an atom's unless the density has a maximum there.", "The values leave out spin–orbit coupling."], "values": {"mean_charges_e": {"Ag": 0.1, "Au": -0.51, "Al": 1.53}, "charges_of_unlike_sites_e": {"Ag1": 0.0, "Ag2": 0.13, "Ag3": 0.13}, "mean_basin_volumes_Å3": {"Ag": 16.2, "Au": 20.3, "Al": 9.2}}, "structure": {"cell": {"a": 4.925, "b": 5.814, "c": 6.467, "alpha": 76.34, "beta": 75.29, "gamma": 76.64}, "sites": [["Ag", "1a", 0, 0, 0], ["Ag", "2i", 0.2067, 0.2947, 0.6046], ["Ag", "2i", 0.3953, 0.0935, 0.2058], ["Au", "2i", 0.192, 0.7846, 0.6151], ["Au", "2i", 0.3886, 0.5993, 0.1925], ["Al", "1c", 0, 0.5, 0]], "relaxed_in": "r²SCAN", "starting_structure": "a calculated one from the Alexandria database"}, "ground_state": {"method": "r²SCAN", "program": "our DFT code", "energy_above_hull_meV_per_atom": 33, "magnetic_order": "none"}, "run_times": {"this_property": ["Our DFT code, r²SCAN single point with Bader charges (10 atoms, 560 k-points): 25 s on 16 vCPUs (AMD EPYC)."]}}